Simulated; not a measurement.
{"material": "amorphous Sc₀.₉Sr₀.₁O₁.₄₅ on Si", "family": "amorphous insulators on silicon, germanium and other cubic channels", "design": {"channel": "Si", "host": "Sc", "guest": "Sr", "share": 0.1, "nitrogen": 0}, "what": "one cell of amorphous Sc₀.₉Sr₀.₁O₁.₄₅", "formula": "Sc38Sr4O61", "method": "Quenched from the melt with the learned potential PET-MAD, which also gave the vibrations, and relaxed with its cell in r²SCAN (our DFT code). The gap with vibrations is from one snapshot, so its difference from the gap at rest is noisy. A gap is at Γ. It passes over one filled level for every 20 anions, and up to as many empty ones that are spread over fewer than ten atoms. Our DFT code is version 0.2.0, and VASP is version 6.6.1, in our patched build r10. PET-MAD gives forces in two ways, as the gradient of its energy and by a quicker direct prediction, which needn't agree with it. This cell was quenched with the gradient, and the glasses in the method's own check against measurements with the direct forces. The optical permittivity is from r²SCAN in VASP.", "check_against_measurements": {"summary": "This method failed its check, against internal photoemission from one group on 12 channels and photoemission from seven groups on silicon. Between channels, a change in the insulator's conduction edge over the channel's valence edge was 0.68 eV off (root mean square), where 0.5 was allowed and predicting no change gives 0.70. A change of insulator was 0.69 eV off for electrons, against 0.64, and 0.87 for holes, against 0.92. Without silica, both were about twice as far off as predicting no change. Against internal photoemission, the conduction edges of insulators other than silica lay 0.5 eV too low on silicon, on average, and 0.5 eV too high on germanium. Barriers for holes were 0.7 eV too high on average, and Al₂O₃'s and HfO₂'s on silicon 0.9 to 2.3 eV too high. Nine of the alloy channels weren't compared, SiGe among them. The channel's gap, which the barrier for electrons subtracts, is unchecked, as are the density, the permittivity and the bonds.", "properties": {}}, "caveats": ["By our own rule, a cell is partly crystallised if its cations' strongest Bragg peak is over half a perfect crystal's. Glassy ones have 0.15 to 0.4 of it, and some lie between.", "The hybrid's gaps of these glasses can miss those of real films by about 2 eV either way. Silica's is 9.9 eV against a measured 8.9 (Afanas'ev and Stesmans, 2000)."], "quench_ps": 14.1, "partly_crystallised": false, "density_g_cm3": 3.796, "optical_permittivity_zz": 4.097, "gap_ev": {"r2scan": 4.254, "hse06": 5.471, "dielectric_dependent_pbe0": 6.178, "dielectric_dependent_pbe0_with_vibrations": 5.938}, "cations": {"Sc": {"anions_around": 5.789, "median_bond_angstrom": 2.103}, "Sr": {"anions_around": 6.5, "median_bond_angstrom": 2.461}}, "largest_force_left_ev_angstrom": 0.046, "structure_from_learned_potential": {"lattice_angstrom": [[10.989, 0.0, 0.0], [0.0, 10.989, 0.0], [0.0, 0.0, 10.989]], "sites_fractional": [["O", 0.4601, 0.9193, 0.8629], ["Sc", 0.8827, 0.4653, 0.2806], ["Sc", 0.3428, 0.8661, 0.7321], ["O", 0.9906, 0.0859, 0.7488], ["Sc", 0.6499, 0.2828, 0.8059], ["O", 0.109, 0.7675, 0.0623], ["O", 0.0333, 0.3596, 0.3289], ["Sc", 0.5554, 0.7661, 0.8925], ["O", 0.2913, 0.7288, 0.5893], ["O", 0.1114, 0.54, 0.6752], ["Sc", 0.221, 0.3662, 0.0267], ["O", 0.4677, 0.1791, 0.7346], ["O", 0.4526, 0.6807, 0.7713], ["O", 0.2248, 0.7322, 0.8469], ["Sc", 0.3624, 0.3164, 0.7988], ["Sc", 0.8806, 0.8053, 0.4225], ["O", 0.565, 0.6633, 0.5265], ["O", 0.6728, 0.4108, 0.6576], ["Sc", 0.5512, 0.856, 0.4663], ["O", 0.8507, 0.3246, 0.1632], ["O", 0.8393, 0.7962, 0.0771], ["Sc", 0.9722, 0.7053, 0.1776], ["O", 0.2926, 0.2124, 0.9568], ["Sr", 0.9208, 0.1497, 0.2772], ["O", 0.7662, 0.3291, 0.9339], ["O", 0.0576, 0.7874, 0.5015], ["O", 0.7638, 0.1413, 0.4252], ["O", 0.6316, 0.1316, 0.9222], ["O", 0.5161, 0.0273, 0.4137], ["O", 0.8334, 0.9107, 0.5734], ["Sc", 0.3618, 0.3737, 0.4911], ["Sc", 0.2384, 0.6361, 0.0204], ["Sc", 0.4104, 0.789, 0.1873], ["O", 0.3894, 0.4536, 0.6579], ["O", 0.024, 0.5955, 0.3282], ["O", 0.2989, 0.9327, 0.1494], ["O", 0.188, 0.2518, 0.7417], ["Sc", 0.1192, 0.9427, 0.1634], ["O", 0.284, 0.6503, 0.2461], ["Sc", 0.6511, 0.0451, 0.2884], ["Sr", 0.4429, 0.0608, 0.0195], ["O", 0.561, 0.9043, 0.1534], ["O", 0.8745, 0.6469, 0.571], ["O", 0.8847, 0.5595, 0.0975], ["O", 0.415, 0.6886, 0.0263], ["Sc", 0.1483, 0.1023, 0.6401], ["Sc", 0.8342, 0.502, 0.6856], ["O", 0.2374, 0.5221, 0.4555], ["Sc", 0.1391, 0.2316, 0.3921], ["Sc", 0.2218, 0.8495, 0.477], ["Sc", 0.8249, 0.6575, 0.9472], ["O", 0.6971, 0.8789, 0.8205], ["Sc", 0.1264, 0.1343, 0.8921], ["Sc", 0.6884, 0.771, 0.1864], ["O", 0.2517, 0.4716, 0.8795], ["Sc", 0.8726, 0.0893, 0.6019], ["O", 0.2881, 0.323, 0.3047], ["O", 0.923, 0.511, 0.8523], ["Sc", 0.5954, 0.0226, 0.7704], ["Sc", 0.1768, 0.4949, 0.2797], ["O", 0.7088, 0.8778, 0.3555], ["O", 0.7616, 0.0909, 0.1507], ["O", 0.1385, 0.0963, 0.2682], ["O", 0.5197, 0.4102, 0.8657], ["Sc", 0.6923, 0.2527, 0.0889], ["Sc", 0.0615, 0.6093, 0.5167], ["O", 0.9315, 0.7871, 0.8379], ["O", 0.2757, 0.2063, 0.5172], ["Sc", 0.5552, 0.5555, 0.6887], ["O", 0.9314, 0.3567, 0.6492], ["Sc", 0.3808, 0.6374, 0.4092], ["Sc", 0.0934, 0.8508, 0.8897], ["Sc", 0.9156, 0.4018, 0.0074], ["Sc", 0.0604, 0.3906, 0.7663], ["Sc", 0.4371, 0.1068, 0.564], ["Sc", 0.646, 0.5743, 0.3846], ["O", 0.9875, 0.8661, 0.276], ["O", 0.7109, 0.1548, 0.674], ["O", 0.2043, 0.9801, 0.803], ["Sr", 0.3547, 0.0903, 0.2909], ["Sc", 0.8136, 0.7847, 0.7026], ["O", 0.5448, 0.684, 0.2755], ["O", 0.0291, 0.1253, 0.5022], ["Sc", 0.5218, 0.518, 0.019], ["O", 0.6109, 0.4196, 0.1407], ["O", 0.7499, 0.4222, 0.4016], ["O", 0.7117, 0.6365, 0.7729], ["O", 0.056, 0.2987, 0.9475], ["Sc", 0.6873, 0.2832, 0.5107], ["O", 0.1258, 0.5036, 0.1011], ["O", 0.5105, 0.261, 0.4832], ["O", 0.3732, 0.4421, 0.1013], ["O", 0.2782, 0.9826, 0.5784], ["Sc", 0.4678, 0.3612, 0.2357], ["O", 0.0524, 0.0066, 0.0057], ["O", 0.532, 0.1886, 0.1958], ["Sc", 0.2746, 0.5952, 0.7292], ["Sr", 0.8279, 0.9928, 0.9642], ["O", 0.4767, 0.4783, 0.3832], ["O", 0.5071, 0.9347, 0.6296], ["O", 0.6502, 0.6617, 0.0152], ["O", 0.7974, 0.6603, 0.3068], ["O", 0.3822, 0.8268, 0.3825]]}, "structure_after_r2scan": {"lattice_angstrom": [[11.023, -0.137, -0.036], [-0.137, 10.892, 0.021], [-0.036, 0.021, 11.057]], "sites_fractional": [["O", 0.4525, 0.9295, 0.8606], ["Sc", 0.8829, 0.459, 0.2785], ["Sc", 0.3432, 0.862, 0.7331], ["O", 0.9915, 0.0949, 0.7483], ["Sc", 0.6506, 0.2867, 0.8074], ["O", 0.107, 0.7634, 0.0655], ["O", 0.0331, 0.354, 0.3309], ["Sc", 0.5411, 0.7802, 0.9235], ["O", 0.2892, 0.7246, 0.5905], ["O", 0.1066, 0.5268, 0.6677], ["Sc", 0.2232, 0.3593, 0.0226], ["O", 0.4694, 0.1828, 0.7347], ["O", 0.452, 0.6876, 0.7802], ["O", 0.2184, 0.7261, 0.8467], ["Sc", 0.3629, 0.3164, 0.7958], ["Sc", 0.883, 0.8135, 0.4259], ["O", 0.5697, 0.6705, 0.5317], ["O", 0.6696, 0.4188, 0.6598], ["Sc", 0.5525, 0.8582, 0.4651], ["O", 0.8566, 0.3182, 0.1614], ["O", 0.8368, 0.7955, 0.075], ["Sc", 0.9643, 0.7082, 0.1816], ["O", 0.2918, 0.2075, 0.9496], ["Sr", 0.9266, 0.1395, 0.2744], ["O", 0.7681, 0.3336, 0.9362], ["O", 0.0605, 0.7877, 0.4912], ["O", 0.7727, 0.1556, 0.4301], ["O", 0.6317, 0.1351, 0.925], ["O", 0.515, 0.0295, 0.415], ["O", 0.835, 0.9181, 0.5732], ["Sc", 0.3664, 0.3735, 0.4926], ["Sc", 0.2301, 0.6302, 0.0149], ["Sc", 0.4074, 0.7825, 0.1852], ["O", 0.3893, 0.457, 0.6582], ["O", 0.0239, 0.5907, 0.3249], ["O", 0.3028, 0.9319, 0.1532], ["O", 0.1883, 0.252, 0.7361], ["Sc", 0.1226, 0.9412, 0.1617], ["O", 0.2868, 0.6422, 0.2454], ["Sc", 0.6584, 0.0709, 0.3109], ["Sr", 0.4433, 0.0645, 0.0211], ["O", 0.5541, 0.8727, 0.0984], ["O", 0.8757, 0.6518, 0.568], ["O", 0.8849, 0.5583, 0.0978], ["O", 0.4064, 0.678, 0.0281], ["Sc", 0.1524, 0.0977, 0.639], ["Sc", 0.8352, 0.5081, 0.6856], ["O", 0.2376, 0.5192, 0.4535], ["Sc", 0.1427, 0.2302, 0.3928], ["Sc", 0.2277, 0.8482, 0.4784], ["Sc", 0.8201, 0.6544, 0.9463], ["O", 0.6926, 0.8796, 0.8256], ["Sc", 0.1258, 0.1301, 0.8877], ["Sc", 0.6877, 0.7785, 0.1844], ["O", 0.2553, 0.4711, 0.881], ["Sc", 0.8758, 0.1049, 0.6052], ["O", 0.2916, 0.3231, 0.3102], ["O", 0.9274, 0.5069, 0.8492], ["Sc", 0.5954, 0.0229, 0.7718], ["Sc", 0.1757, 0.4894, 0.2786], ["O", 0.7033, 0.8912, 0.3488], ["O", 0.755, 0.0871, 0.1563], ["O", 0.1417, 0.0967, 0.266], ["O", 0.5202, 0.4111, 0.8641], ["Sc", 0.6943, 0.2527, 0.0877], ["Sc", 0.0596, 0.6084, 0.5121], ["O", 0.9268, 0.7888, 0.8382], ["O", 0.2806, 0.2035, 0.5182], ["Sc", 0.555, 0.5659, 0.6971], ["O", 0.9097, 0.3435, 0.6453], ["Sc", 0.3798, 0.6356, 0.4089], ["Sc", 0.0907, 0.8462, 0.891], ["Sc", 0.9241, 0.4027, 0.007], ["Sc", 0.0483, 0.3755, 0.7578], ["Sc", 0.4415, 0.1084, 0.5666], ["Sc", 0.6501, 0.584, 0.3905], ["O", 0.9852, 0.8737, 0.2737], ["O", 0.7081, 0.1577, 0.6754], ["O", 0.1966, 0.9742, 0.7972], ["Sr", 0.3552, 0.0911, 0.2951], ["Sc", 0.8069, 0.7921, 0.7053], ["O", 0.5466, 0.6942, 0.2815], ["O", 0.0334, 0.1223, 0.5026], ["Sc", 0.5194, 0.5124, 0.0174], ["O", 0.6133, 0.4176, 0.1403], ["O", 0.7491, 0.4302, 0.4009], ["O", 0.7217, 0.6337, 0.7705], ["O", 0.0553, 0.2932, 0.9409], ["Sc", 0.6934, 0.2957, 0.5199], ["O", 0.1244, 0.4906, 0.0986], ["O", 0.517, 0.2647, 0.4829], ["O", 0.3759, 0.427, 0.1022], ["O", 0.284, 0.9806, 0.581], ["Sc", 0.4737, 0.3612, 0.2403], ["O", 0.0539, 0.0032, 0.0049], ["O", 0.5345, 0.187, 0.2028], ["Sc", 0.2702, 0.5897, 0.7288], ["Sr", 0.8255, 0.9933, 0.969], ["O", 0.4814, 0.4833, 0.385], ["O", 0.5104, 0.9362, 0.6288], ["O", 0.6483, 0.6539, 0.0112], ["O", 0.7994, 0.6723, 0.3066], ["O", 0.3812, 0.8262, 0.3815]]}, "run_times": ["r²SCAN and HSE06 on the channel's crystal in our DFT code (8 atoms): 26 s on 16 vCPUs (Intel Xeon).", "melt and quench of the insulator on the channel with PET-MAD, 10 runs (224 atoms): 611 to 2,261 s each on 16 vCPUs (AMD EPYC, Intel Xeon).", "r²SCAN relaxation of the stack in our DFT code, 10 runs (224 atoms): 129 to 383 s each on 16 vCPUs (AMD EPYC, Intel Xeon).", "melt, quench and vibrations of the glass with PET-MAD, on its energy's gradient, 6 runs (103 atoms): 3,755 to 3,875 s each on 4 vCPUs (AMD EPYC).", "r²SCAN relaxation of the glass in our DFT code, 6 runs (103 atoms): 94 to 370 s each on 16 vCPUs (AMD EPYC, Intel Xeon).", "levels of the glass in our DFT code, once with HSE06 and twice with dielectric-dependent PBE0, 6 runs (103 atoms): 201 to 324 s each on 16 vCPUs (AMD EPYC)."]}